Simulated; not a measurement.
{"formula": "Nd2(HPO3)3·H2O", "space_group": "P2_1/c", "property": "orbital make-up of the electronic states", "method": {"name": "r²SCAN, with Löwdin's projections of the states", "program": "our DFT code", "known_error": "In our tests on 61 crystals, our DFT code and VASP agreed within 0.05 eV on a centre and 1 point on a share nine times in ten, but another choice of orbitals often changes a share by 10 to 60% of itself, and typically moves a centre by 0.1 eV, or by 0.3 for an early metal's d and 0.7 for a metal's p."}, "notes": ["Our DFT code projects the states on free atoms' orbitals, made orthogonal by Löwdin's method, and our own script averages over energy, so counts and shares are approximate.", "A shell's centre is the mean energy of the middle 80% of its filled states, over all its element's atoms, and its marks are the means around their 10% and 90% points. Its count includes its share of the bonds, so a formally empty shell has one too.", "What a shell has below the lowest energy that is counted, as in the 2s bands of N, O and F, is left out, so its count can be short.", "Energies are from the valence-band top, and states are counted down to −12 eV. A shell may have gaps between its marks, so its centre is a mean and needn't be a level. Weight in a distant band can pull a mark far out, and the centre too.", "The shares of the highest filled and the lowest empty state are means over any states that are degenerate with them. Those within 0.3 eV can differ, since a flatter band nearby can outweigh that state.", "The rest of the states lies in shells that aren't named, such as most elements' outer s, or in no orbital, as between the atoms. Most metals' empty p shells aren't projected on, so their neighbours' counts and shares take in part of that weight.", "The d shell of Nd is wide enough to take in part of the neighbours' states, so its weight in the filled states can be too high.", "The remaining notes are on the crystal's structure and ground state.", "Nd is calculated as trivalent, with its 4f electrons held in the core, so their moment and levels are left out. Its PAW file is pslibrary's, regenerated with an added f projector that was set by agreement with VASP.", "The gap in r²SCAN is usually too narrow, but the 4f levels that are left out, above all Pr's and Tb's, can really lie inside a wide gap, and make the real one narrower still."], "structure": {"cell": {"a": 9.568, "b": 8.003, "c": 13.513, "beta": 113.49}, "sites": [["Nd", "4e", 0.0906, 0.2119, 0.4622], ["Nd", "4e", 0.3162, 0.0799, 0.2675], ["H", "4e", 0.146, 0.7443, 0.3338], ["H", "4e", 0.2784, 0.0726, 0.8305], ["H", "4e", 0.3054, 0.729, 0.5207], ["H", "4e", 0.3613, 0.0319, 0.7517], ["H", "4e", 0.4983, 0.108, 0.0207], ["P", "4e", 0.045, 0.6156, 0.329], ["P", "4e", 0.268, 0.6957, 0.1003], ["P", "4e", 0.4449, 0.2502, 0.5547], ["O", "4e", 0.0574, 0.1702, 0.1141], ["O", "4e", 0.0614, 0.0878, 0.2902], ["O", "4e", 0.1395, 0.038, 0.8807], ["O", "4e", 0.1438, 0.5635, 0.045], ["O", "4e", 0.1918, 0.6707, 0.6437], ["O", "4e", 0.3352, 0.1896, 0.1057], ["O", "4e", 0.3453, 0.1181, 0.7978], ["O", "4e", 0.3424, 0.1543, 0.4528], ["O", "4e", 0.4129, 0.6185, 0.1815], ["O", "4e", 0.417, 0.6584, 0.8695]], "relaxed_in": "r²SCAN", "starting_structure": "a calculated one from the Materials Project"}, "values": {"filled_shells": {"Nd 5d": {"electrons_per_atom": 1.1, "centre_eV": -3.03, "lower_mark_eV": -5.8, "upper_mark_eV": -0.9}, "H 1s": {"electrons_per_atom": 0.8, "centre_eV": -4.24, "lower_mark_eV": -7.8, "upper_mark_eV": -0.6}, "P 3p": {"electrons_per_atom": 1.4, "centre_eV": -4.84, "lower_mark_eV": -7.0, "upper_mark_eV": -3.0}, "O 2p": {"electrons_per_atom": 5.0, "centre_eV": -2.33, "lower_mark_eV": -5.6, "upper_mark_eV": -0.5}}, "shares_within_0.3_eV_of_the_valence_band_top_percent": {"O 2p": 90, "H 1s": 5, "Nd 5d": 1, "P 3p": 1, "the rest": 3}, "shares_within_0.3_eV_of_the_conduction_band_bottom_percent": {"Nd 5d": 80, "O 2p": 6, "P 3p": 5, "H 1s": 1, "the rest": 8}, "shares_of_the_highest_filled_state_percent": {"O 2p": 95, "Nd 5d": 1, "H 1s": 1, "P 3p": 1, "the rest": 2}, "shares_of_the_lowest_empty_state_percent": {"Nd 5d": 76, "P 3p": 8, "O 2p": 5, "H 1s": 1, "the rest": 10}}, "ground_state": {"method": "r²SCAN", "program": "our DFT code", "energy_above_hull_meV_per_atom": 27, "magnetic_order_without_4f_moments": "none"}, "run_times": {"this_property": ["Our DFT code, r²SCAN single point with density of states (80 atoms, 3×3×3 k-mesh, 210-point k-mesh for the density of states): 8.9 min on 16 vCPUs (Intel Xeon)."]}}